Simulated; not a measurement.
{"formula": "Y6Ga2S3", "space_group": "C2/m", "property": "optical response and colour of a metal", "method": {"name": "r²SCAN", "program": "dft", "known_error": "In our tests on 21 metals, its reflectance near 633 nm missed the measured one by 4 percentage points in the median, but by 19 to 28 in copper, TiN and AuAl₂, and in an earlier test by 38 in VN."}, "notes": ["The spectrum is that of independent particles, without local fields or spin–orbit coupling. The free electrons' damping isn't calculated, but taken as 0.1 eV. The transitions between bands are smeared by 0.1 eV, and their lifetimes, which would smooth peaks and dips, are left out.", "A reflectance is a flat surface's at normal incidence, and the colour is that of its mirror reflection in daylight. They and ε are means over polarisations. The film is free-standing and has that mean ε, and the sunlight is AM1.5G. The sphere is far smaller than the wavelength, and a value for a range is a mean over photon energy.", "The lowest plasmon is taken as the first energy at which ε₁ rises through zero with an ε₂ under 2, or under 5 if that zero is sharp. The strongest peak of energy loss can lie far higher. Over 8 eV ε₁ often grazes zero, so the plasmon can be many eV wide, and another zero could have counted. Its energy hasn't been tested against measurement."], "values": {"unscreened_plasma_energy_of_free_electrons_eV": 2.17, "least_unscreened_plasma_energy_over_polarisations_eV": 2.04, "polarisation_of_plasmon_and_onset": "in the direction in which the crystal conducts best", "lowest_plasmon_eV": 13.46, "interband_onset_eV": null, "reflectance_percent": {"450 nm": 36, "550 nm": 41, "633 nm": 45, "650 nm": 45}, "permittivity_at_633_nm": {"ε1": -0.16, "ε2": 11}, "interband_ε2": {"0.5 eV": 37, "0.75 eV": 30, "1 eV": 22, "1.25 eV": 17, "1.5 eV": 16, "2 eV": 11, "3 eV": 7.1, "5 eV": 6.0}, "plasmonic_quality_−ε1/ε2_at_633_nm": 0.01, "colour_CIELAB": {"L*": 70, "a*": 1, "b*": 6, "C*": 7}, "sunlight_absorbed_by_an_opaque_piece_percent": 53, "daylight_through_a_10_nm_film_percent": 42, "width_of_hyperbolic_range_eV": 0.0, "absorption_of_a_small_sphere_in_water_um2_per_um3": {"400 to 700 nm": 24, "700 to 1350 nm": 8.4}, "mean_interband_ε2_from_800_to_2500_nm": 23}, "structure": {"cell": {"a": 6.774, "b": 11.726, "c": 7.175, "beta": 108.4}, "sites": [["Y", "4i", 0.2544, 0, 0.261], ["Y", "8j", 0.2486, 0.166, 0.7423], ["Ga", "4g", 0, 0.1661, 0], ["S", "2c", 0, 0, 0.5], ["S", "4h", 0, 0.3318, 0.5]], "relaxed_in": "r²SCAN", "starting_structure": "a calculated one from the Alexandria database"}, "ground_state": {"method": "r²SCAN", "program": "dft", "energy_above_hull_meV_per_atom": 87, "magnetic_order": "none"}, "notes_on_the_results": {"notes": ["The free electrons' plasma energy is 2.17 eV (2.4 at 14° from a, 2.1 along b and 2.0 at 33° from c). The plasmon is given for light polarised in the direction in which the crystal conducts best. That polarisation's ε₁ first rises through zero at 1.35 eV, but with an ε₂ of 12 that is too damped to count as a plasmon. The lowest zero that is sharp, or has little loss, is the plasmon at 13.46 eV.", "Up to 8 eV, the mean ε₂ of the transitions between bands has a local peak of 6.8 at 5.6 eV. For light polarised in the direction in which the crystal conducts best, the ε₂ of the transitions between bands is already over 1 at 0.3 eV, the lowest energy that is looked at, so no onset is given. A clear window, in which it stays under 1 just above the plasmon, is looked for only where the plasmon lies under 5 eV.", "At 633 nm, by axis, ε is −1.6 + 11i perpendicular to the ab plane, −0.79 + 12i along b and 2.0 + 11i along a. Depending on the polarisation, the reflectance runs from 41 to 47%, a contrast of 6 points.", "The absorption of a small sphere of it in water has no strong, clear peak between 0.5 and 5 eV, but rises to 51 μm² per μm³ by 5 eV. The sphere's plasmon needs ε₁ near −3.5 and a small ε₂.", "From 5.88 eV to 7.76 eV, ε₁ is negative for one polarisation and positive for another, and that is the widest of several such stretches. But to count as hyperbolic it has to be larger in size than ε₂ in both, and no such range is 0.05 eV wide. Within that stretch it comes nearest at 6.76 eV, where ε is −0.61 + 4.6i along b and 1.4 + 4.1i perpendicular to the ab plane."]}, "run_times": {"this_property": ["r²SCAN single point with independent-particle optics (11 atoms, 240 k-points, 162 bands, k·p interpolation between the k-points): 42 s on 16 vCPUs (AMD EPYC)."]}}